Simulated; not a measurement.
{"formula": "Gd2CrSbO7", "space_group": "Imma", "property": "refractive index and optical absorption", "method": {"name": "r²SCAN+U by independent particles, moved to HSE06's gap, without excitons, local fields, phonons or spin–orbit coupling", "program": "dft", "known_error": "We have no test on magnets, and in our tests on 54 other crystals with direct gaps over 1.2 eV, it missed the refractive index measured below the gap by 3% on average."}, "notes": ["In a magnet one shift for all transitions is crude, and those within an ion's own shell, which colour many such crystals, are missing. If p, d or f levels of Sb form a band edge, spin–orbit coupling mixes them, which can brighten a weak or forbidden transition, though not one that parity forbids, and can shrink the spread between polarisations. r²SCAN+U misplaces the f levels of Gd, so the transitions from or to them are unreliable.", "The onsets share the error of HSE06's gap. In our tests on 44 magnetic insulators of 3d metals, HSE06 missed the measured gap, mostly an edge of absorption, by 0.7 eV on average, and was usually too wide.", "The remaining notes are on the crystal's structure and ground state.", "In our tests on oxides, the gap in r²SCAN with a U missed measured ones by 0.5 eV on average, and was about as often too wide as too narrow.", "r²SCAN+U can choose the wrong magnetic order, or give one to a crystal that really has none."], "caution": "The crystal's structure or ground state is in some doubt; see the notes after the results.", "values": {"refractive_index_at_long_wavelengths": 2.02, "electronic_permittivity": 4.1, "refractive_index_at_589_nm": 2.06, "refractive_index_at_589_nm_by_polarisation": {"along a": 2.09, "along b": 2.04, "along c": 2.05}, "birefringence_at_long_wavelengths": 0.04, "birefringence_at_589_nm": 0.045, "abbe_number": 38, "onset_of_direct_absorption_at_1_per_μm_eV": 4.44, "onset_above_band_gap_eV": 1.1, "onset_of_direct_absorption_at_10_per_μm_eV": 5.53, "direct_absorption_at_589_nm_per_μm": 0, "efficiency_of_an_ideal_solar_cell_0.5_μm_thick_by_direct_absorption_percent": 0.0}, "structure": {"cell": {"a": 7.253, "b": 7.309, "c": 10.237}, "sites": [["Gd", "4a", 0, 0, 0], ["Gd", "4c", 0.25, 0.25, 0.25], ["Cr", "4d", 0.25, 0.25, 0.75], ["Sb", "4b", 0, 0, 0.5], ["O", "4e", 0, 0.25, 0.1275], ["O", "4e", 0, 0.25, 0.4214], ["O", "4e", 0, 0.25, 0.8367], ["O", "16j", 0.2018, 0.0405, 0.6258]], "relaxed_in": "r²SCAN+U (U = 1 eV on Cr)", "starting_structure": "a calculated one from the Materials Project"}, "ground_state": {"method": "r²SCAN+U", "program": "dft", "energy_above_hull_meV_per_atom": 0, "magnetic_order": "ferrimagnetic", "kind_of_order_is_decided_in_this_method": false}, "notes_on_the_results": {"notes": ["Every transition is moved up by 1.33 eV, which makes the least direct gap 3.90 eV, as in HSE06. The band gap in HSE06 is 3.34 eV, and without phonons nothing is absorbed between the two.", "The transition across r²SCAN+U's least direct gap, at Γ, is forbidden or nearly so: its Kane energy 2|p|²/m is under 0.01 eV. The first transition at that point whose mean Kane energy is 1 eV or more lies 2.01 eV higher.", "Direct absorption that is under 1 per μm, but can still matter in a thick piece, begins at the least direct gap of 3.90 eV.", "Some polarisation reaches 1 per μm at 4.42 eV, and at 4.50 eV all of them do, a spread of 0.09 eV. By axis, it is first reached at 4.46 eV along a, 4.42 eV along b and 4.50 eV along c.", "Up to 11 eV, the mean ε₂, smoothed by 0.1 eV, has a peak of 4.9 at 8.2 eV.", "The remaining notes are on the crystal's structure and ground state.", "The magnetic order is undecided, since the lowest states are too close to rank with confidence."]}, "run_times": {"this_property": ["HSE06 single point with band energies (22 atoms, 3×3×3 k-mesh, bands at 5 k-points, spin-polarised): 47 s on 16 vCPUs (Intel Xeon).", "r²SCAN+U single point with independent-particle optics (22 atoms, 144 k-points, 72-point k-mesh for the optics, 236 bands, k·p interpolation between the k-points, spin-polarised): 1.9 min on 16 vCPUs (Intel Xeon).", "r²SCAN+U single point with independent-particle optics (22 atoms, 144 k-points, 1 k-point for the optics, 92 empty bands, spin-polarised): 2.1 min on 16 vCPUs (Intel Xeon).", "Together these used 77 vCPU-minutes."]}}